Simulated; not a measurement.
{"formula": "RbH3Te", "space_group": "Pnnm", "property": "orbital make-up of the electronic states", "method": {"name": "r²SCAN, with Löwdin's projections of the states", "program": "our DFT code", "known_error": "In our tests on 61 crystals, our DFT code and VASP agreed within 0.05 eV on a centre and 1 point on a share nine times in ten, but another choice of orbitals often changes a share by 10 to 60% of itself, and typically moves a centre by 0.1 eV, or by 0.3 for an early metal's d and 0.7 for a metal's p."}, "notes": ["Our DFT code projects the states on free atoms' orbitals, made orthogonal by Löwdin's method, and our own script averages over energy, so counts and shares are approximate.", "A shell's centre is the mean energy of the middle 80% of its filled states, over all its element's atoms, and its marks are the means around their 10% and 90% points. Its count includes its share of the bonds, so a formally empty shell has one too.", "Energies are from the valence-band top, and states are counted down to −12 eV, or −17 for Rb 4p, Te 5s and Te 5p. A shell may have gaps between its marks, so its centre is a mean and needn't be a level. Weight in a distant band can pull a mark far out, and the centre too.", "The shares of the highest filled and the lowest empty state are means over any states that are degenerate with them. Those within 0.3 eV can differ, since a flatter band nearby can outweigh that state.", "The rest of the states lies in shells that aren't named, such as most elements' outer s, or in no orbital, as between the atoms. Most metals' empty p shells aren't projected on, so their neighbours' counts and shares take in part of that weight.", "These states are calculated without spin–orbit coupling, which would split Rb 4p and Te 5p.", "The remaining notes are on the crystal's structure and ground state.", "With spin–orbit coupling a gap in r²SCAN is usually too narrow, so it needn't be nearer the real one than the gap without."], "caution": "The crystal's structure or ground state is in some doubt; see the notes after the results.", "structure": {"cell": {"a": 6.696, "b": 11.071, "c": 5.827}, "sites": [["Rb", "4g", 0.0167, 0.3121, 0], ["H", "4e", 0, 0, 0.4357], ["H", "4g", 0.4367, 0.7527, 0], ["H", "4g", 0.4495, 0.6853, 0], ["Te", "4g", 0.2912, 0.007, 0]], "relaxed_in": "r²SCAN", "starting_structure": "a calculated one from the Alexandria database"}, "values": {"filled_shells": {"Rb 4p": {"electrons_per_atom": 6.0, "centre_eV": -11.71, "lower_mark_eV": -11.9, "upper_mark_eV": -11.5}, "H 1s": {"electrons_per_atom": 1.0, "centre_eV": -7.12, "lower_mark_eV": -7.9, "upper_mark_eV": -5.9}, "Te 5s": {"electrons_per_atom": 1.9, "centre_eV": -10.1, "lower_mark_eV": -11.7, "upper_mark_eV": -8.5}, "Te 5p": {"electrons_per_atom": 4.8, "centre_eV": -1.48, "lower_mark_eV": -3.4, "upper_mark_eV": -0.3}}, "shares_within_0.3_eV_of_the_valence_band_top_percent": {"Te 5p": 96, "H 1s": 1, "the rest": 3}, "shares_within_0.3_eV_of_the_conduction_band_bottom_percent": {"Te 5p": 83, "Te 5s": 8, "H 1s": 3, "the rest": 6}, "shares_of_the_highest_filled_state_percent": {"Te 5p": 98, "the rest": 2}, "shares_of_the_lowest_empty_state_percent": {"Te 5p": 81, "Te 5s": 9, "H 1s": 4, "the rest": 6}}, "ground_state": {"method": "r²SCAN", "program": "our DFT code", "energy_above_hull_meV_per_atom": 24, "magnetic_order": "none"}, "notes_on_the_results": {"notes": ["The highest energy at which Rb 4p holds most of the states is −11.56 eV, and the next band begins 0.15 eV above that.", "The remaining notes are on the crystal's structure and ground state.", "The crystal's relaxation began in space group P2_1/c with 20 atoms in the primitive cell, and ended within 0.03 Å of the higher symmetry of space group Pnnm.", "Without spin–orbit coupling, a narrow gap in r²SCAN of a compound of Sb, Te, Hg or Tl can be too wide as well as too narrow."]}, "run_times": {"this_property": ["Our DFT code, r²SCAN single point with density of states (20 atoms, 75 k-points, 450-point k-mesh for the density of states): 19 s on 16 vCPUs (AMD EPYC)."]}}